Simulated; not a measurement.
{"formula": "Ti4Pd3Cu4", "space_group": "Immm", "property": "magnetic moments under pressure", "method": {"name": "r²SCAN, from cells of slightly less and more volume with the shape and atoms relaxed, at 0 K", "program": "dft", "known_error": "In our tests of r²SCAN on three strongly magnetic metals, the net moment's fall with pressure was within 12% of the measured one in two of them, but three times too small in YFe₂, and in 29 crystals whose d ln m/d ln V was 1 or more, another meta-GGA found no magnetic order in half, and typically differed by a factor of two in the rest."}, "notes": ["The remaining notes are on the crystal's structure and ground state.", "r²SCAN can give a metal moments that are too large, or that the real one lacks, and can choose the wrong order."], "caution": "Some of these results are doubtful; see the notes after them.", "values": {"log_moment_slope_with_log_volume": null, "hydrostatic_bulk_modulus_GPa": null}, "structure": {"cell": {"a": 2.861, "b": 3.588, "c": 30.272}, "sites": [["Ti", "4i", 0, 0, 0.1842], ["Ti", "4i", 0, 0, 0.45], ["Pd", "2a", 0, 0, 0], ["Pd", "4i", 0, 0, 0.3613], ["Cu", "4i", 0, 0, 0.0932], ["Cu", "4i", 0, 0, 0.2697]], "relaxed_in": "r²SCAN", "starting_structure": "a calculated one from the Alexandria database"}, "ground_state": {"method": "r²SCAN", "program": "dft", "energy_above_hull_meV_per_atom": 53, "magnetic_order": "antiferromagnetic", "kind_of_order_is_decided_in_this_method": false}, "notes_on_the_results": {"notes": ["Under pressure the cell's shape doesn't follow smoothly, so the numbers that follow may be far off, and don't count as results. With 2% less and more volume (steps of 0.02 in ln V), and the shape and atoms relaxed, in the same magnetic order, the pressure changes by +3.31 and −2.99 GPa, which is a bulk modulus of 157 GPa. Each 1% of volume changes a by 0.58%, b by 0.06% and c by 0.37%. The integral of the spin density's size, which is 0.23 μB per atom, changes by −3.13% when squeezed and by +2.94% when stretched, so d ln m/d ln V is 1.52.", "The remaining notes are on the crystal's structure and ground state.", "The magnetic order is undecided, since the lowest states are too close to rank with confidence."]}, "run_times": {"this_property": ["r²SCAN relaxation in a fixed cell, 8 runs (22 atoms, 280 k-points, spin-polarised): from 73 s (2 steps) to 2.7 min (3 steps) on 16 vCPUs, summing to 18 min."]}}